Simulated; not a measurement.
{"formula": "AgC2N3", "space_group": "Pnma", "property": "effective masses", "method": {"name": "r²SCAN+rVV10 without spin–orbit coupling or phonons, as the bare bands' conductivity masses, averaged over each edge's carriers at 300 K", "program": "The DFT code and BoltzTraP2 26.3.1", "known_error": "In our tests against HSE06 with spin–orbit coupling, r²SCAN's mean masses were 8% off for the electrons of 12 semiconductors and 13% off for the holes of nine, which were mostly too light."}, "notes": ["A carrier's mass is the harmonic mean over directions.", "The distance to the next band is the least at one k-point, among the states within 0.1 eV of the edge.", "Coordinates of k are in the reciprocal axes of the conventional cell.", "The remaining notes are on the crystal's structure and ground state.", "The gap in r²SCAN+rVV10 is typically 20 to 30% too narrow, by our tests."], "caution": "The crystal's structure or ground state is in some doubt; see the notes after the results.", "values": {"electron_mass_mₑ": 0.77, "electron_masses_by_direction_mₑ": {"along a": 0.38, "along b": 0.82, "along c": 20}, "electron_density_of_states_mass_mₑ": 2.5, "effective_density_of_conduction_states_at_300_K_per_cm3": 1e+20, "conduction_bottom_at": "near k = (0, 0.49, 0)", "distance_to_the_next_conduction_band_eV": 0.0, "hole_mass_mₑ": 2.7, "hole_masses_by_direction_mₑ": {"along a": 1.4, "along c": 3.9, "along b": 5.6}, "hole_density_of_states_mass_mₑ": 4.5, "effective_density_of_valence_states_at_300_K_per_cm3": 2.4e+20, "valence_top_at": "Γ", "distance_to_the_next_valence_band_eV": 0.0}, "structure": {"cell": {"a": 16.015, "b": 3.4, "c": 6.05}, "sites": [["Ag", "4c", 0.0815, 0.25, 0.1029], ["C", "4c", 0.2754, 0.25, 0.9806], ["C", "4c", 0.4109, 0.25, 0.1092], ["N", "4c", 0.2025, 0.25, 0.9719], ["N", "4c", 0.3553, 0.25, 0.9563], ["N", "4c", 0.4675, 0.25, 0.2307]], "relaxed_in": "r²SCAN+rVV10", "starting_structure": "a calculated one from the Materials Project"}, "ground_state": {"method": "r²SCAN+rVV10", "program": "dft", "energy_above_hull_meV_per_atom": 423, "magnetic_order": "none"}, "notes_on_the_results": {"notes": ["The remaining notes are on the crystal's structure and ground state.", "Another structure of this formula, one from the Materials Project in space group P3_121, lies 11 meV per atom below the crystal."]}, "run_times": {"this_property": ["r²SCAN+rVV10 single point with band energies, 6 runs (24 atoms, 30 k-points): from 8 s (bands at 42 k-points) to 57 s (bands at 320 k-points) on 16 vCPUs, summing to 3.5 min.", "r²SCAN+rVV10 single point with band energies (24 atoms, 30 k-points, bands at 1 k-point): 10 s on 4 vCPUs (AMD EPYC).", "BoltzTraP2, band interpolation and Boltzmann transport (24 atoms, 10 bands, 745 irreducible k-points): 15 s on 4 vCPUs (AMD EPYC).", "Together these used 58 vCPU-minutes."]}}